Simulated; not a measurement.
{"formula": "In3Sb2", "space_group": "P-3m1", "property": "optical response and colour of a metal", "method": {"name": "r²SCAN+rVV10", "program": "dft", "known_error": "In our tests on 21 metals, its reflectance near 633 nm missed the measured one by 4 percentage points in the median, but by 19 to 28 in copper, TiN and AuAl₂, and in an earlier test by 38 in VN."}, "notes": ["The spectrum is that of independent particles, without local fields or spin–orbit coupling. The free electrons' damping isn't calculated, but taken as 0.1 eV. The transitions between bands are smeared by 0.1 eV, and their lifetimes, which would smooth peaks and dips, are left out.", "A reflectance is a flat surface's at normal incidence, and the colour is that of its mirror reflection in daylight. They and ε are means over polarisations. The film is free-standing and has that mean ε, and the sunlight is AM1.5G. The sphere is far smaller than the wavelength, and a value for a range is a mean over photon energy.", "The lowest plasmon is taken as the first energy at which ε₁ rises through zero with an ε₂ under 2, or under 5 if that zero is sharp. The strongest peak of energy loss can lie far higher. Over 8 eV ε₁ often grazes zero, so the plasmon can be many eV wide, and another zero could have counted. Its energy hasn't been tested against measurement."], "values": {"unscreened_plasma_energy_of_free_electrons_eV": 4.36, "least_unscreened_plasma_energy_over_polarisations_eV": 3.51, "polarisation_of_plasmon_and_onset": "across c", "lowest_plasmon_eV": 12.58, "interband_onset_eV": null, "reflectance_percent": {"450 nm": 68, "550 nm": 67, "633 nm": 67, "650 nm": 68}, "permittivity_at_633_nm": {"ε1": -8.7, "ε2": 35}, "interband_ε2": {"0.5 eV": 20, "0.75 eV": 32, "1 eV": 41, "1.25 eV": 38, "1.5 eV": 34, "2 eV": 33, "3 eV": 13, "5 eV": 4.4}, "plasmonic_quality_−ε1/ε2_at_633_nm": 0.25, "colour_CIELAB": {"L*": 85, "a*": -1, "b*": -1, "C*": 1}, "sunlight_absorbed_by_an_opaque_piece_percent": 36, "daylight_through_a_10_nm_film_percent": 13, "width_of_hyperbolic_range_eV": 0.0, "absorption_of_a_small_sphere_in_water_um2_per_um3": {"400 to 700 nm": 10, "700 to 1350 nm": 3.1}, "mean_interband_ε2_from_800_to_2500_nm": 35}, "structure": {"cell": {"a": 4.905, "c": 7.28}, "sites": [["In", "1a", 0, 0, 0], ["In", "2d", "1/3", "2/3", 0.3551], ["Sb", "2d", "1/3", "2/3", 0.772]], "relaxed_in": "r²SCAN+rVV10", "starting_structure": "a calculated one from the Alexandria database"}, "ground_state": {"method": "r²SCAN+rVV10", "program": "dft", "energy_above_hull_meV_per_atom": 131, "magnetic_order": "none"}, "notes_on_the_results": {"notes": ["The free electrons' plasma energy is 4.36 eV (4.7 across c and 3.5 along c). The plasmon is given for light polarised across c, where the crystal conducts best. That polarisation's ε₁ first rises through zero at 0.63 eV, but with an ε₂ of 42 that is too damped to count as a plasmon. The lowest zero that is sharp, or has little loss, is the plasmon at 12.58 eV.", "Up to 8 eV, the mean ε₂ of the transitions between bands has local peaks of 45 at 1.1 eV and 46 at 1.8 eV. For light polarised across c, the ε₂ of the transitions between bands is already over 1 at 0.3 eV, the lowest energy that is looked at, so no onset is given. A clear window, in which it stays under 1 just above the plasmon, is looked for only where the plasmon lies under 5 eV.", "At 633 nm, by axis, ε is −15 + 35i across c and 3.9 + 35i along c. Depending on the polarisation, it reflects 70% across c and 61% along c, a contrast of 10 points by the unrounded values.", "The absorption of a small sphere of it in water has no strong, clear peak between 0.5 and 5 eV, but rises to 81 μm² per μm³ by 5 eV. The sphere's plasmon needs ε₁ near −3.5 and a small ε₂.", "From 1.74 eV to 2.12 eV, ε₁ is negative for one polarisation and positive for another, and that is the widest of several such stretches. But to count as hyperbolic it has to be larger in size than ε₂ in both, and no such range is 0.05 eV wide. Within that stretch it comes nearest at 1.82 eV, where ε is −10 + 48i across c and 8.5 + 38i along c."]}, "run_times": {"this_property": ["r²SCAN+rVV10 single point with independent-particle optics (5 atoms, 450 k-points, 77 bands, k·p interpolation between the k-points): 48 s on 4 vCPUs (AMD EPYC)."]}}